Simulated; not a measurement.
{"material": "amorphous SiO₂/largely crystalline HfO₂ with an oxide layer of 50% Mg and 50% Nb, at 10.9×10¹⁴ cations/cm²", "family": "thinner and thicker dipole layers between amorphous silica and largely crystalline hafnia", "design": {"dopant": "Mg", "codopant": "Nb", "share": 50, "cations": 12}, "added_cations_1e14_per_cm2": {"Mg": 5.44, "Nb": 5.44}, "method": "Learned potentials made this structure. NEP89 quenched the two films, and PET-MAD relaxed them, and then, with every mass set to 25 u, melted the middle of the stack at 5000 K, held it at 3200 K for 4.5 ps, cooled it to 1400 K in 9 ps and then to 100 K, and relaxed it. r²SCAN at 500 eV (PAW, Γ point, dipole correction) then relaxed it for up to 12 steps, towards 0.12 eV/Å. Atoms tagged 0 stayed where the potentials put them, and those tagged 2 moved as one body. The undoped stacks' and crystalline oxides' values were calculated beforehand in the DFT code, with the same PAW files. A threshold shift is the vacuum step of a blank, which is the same stack with a layer of HfO₂, less this stack's. The blank's layer has as many cations as this one. What HSE06 adds to the blank is taken from a blank with eight. No cell was tested for whether bonds still join the silica to the hafnia.", "check_against_measurements": "At this dose the method failed its check. With La, Al and Y, mean shifts from the blank were 0.37 V off, where predicting no shift gives 0.29, though the three came out in the measured order. From the stack with no layer, which wasn't the check's zero, they were 0.20 V off. The measured values were interpolated or scaled from other doses, and the other elements and quantities are unchecked at this one. Measured with Mg alone, in other stacks: −0.2 V (Ritzenthaler et al., ICICDT 2015) and −0.5 V (Sato et al., VLSI Symposium 2008), both at unknown doses. No measured shift was compared for Nb.", "limits": "There is no silicon channel, gate metal or fixed charge, and the layer was put at the interface by hand. The potentials have no explicit long-range electrostatics. PET-MAD's energies favour large dipoles more than r²SCAN's do, so it probably exaggerates differences between layers. The slab's free faces can set its gap. The melt's height is fixed by an assumed volume for each oxide, which the added thickness mostly repeats.", "note": "This is one small glass. Its step scatters from glass to glass by 0.6 to 1.2 V, depending on the layer, so only the mean of many is a prediction. A state's shares are as the DFT code divides it among the atoms, and another division would give other shares.", "zero_of_the_shifts": "The blank only adds HfO₂ to HfO₂, which should shift nothing, yet its vacuum step lies 0.41 ± 0.05 V from that of the stack with no layer, for an unknown cause. So the zero of these shifts is unsure by about that much, and those from the blank were mostly more negative than the measured ones. This layer's mean shift is negative from the blank and positive from the stack with no layer, so the calculation doesn't show which way it moves a threshold.", "threshold_shift_of_all_cells_V": {"mean": -0.16, "standard_error": 0.075, "cells": 128, "mean_from_the_stack_with_no_layer": 0.25}, "r2SCAN": {"vacuum_step_hafnia_less_silica_eV": -1.548, "slab_gap_eV": 3.366, "highest_filled_state_shares": {"O": 0.94, "Si": 0.04, "Hf": 0.0, "Nb": 0.0, "Mg": 0.02}, "lowest_empty_state_shares": {"O": 0.32, "Si": 0.0, "Hf": 0.03, "Nb": 0.64, "Mg": 0.01}, "threshold_shift_V": -0.001, "largest_force_left_eV_per_angstrom": 0.09, "dopants": {"Mg": {"effective_coordination_number": 4.29, "oxygen_bond_angstrom": 2.031, "share_of_its_oxygens_on_Si": 0.25, "share_of_its_oxygens_on_Hf": 0.54}, "Nb": {"effective_coordination_number": 4.53, "oxygen_bond_angstrom": 1.915, "share_of_its_oxygens_on_Si": 0.12, "share_of_its_oxygens_on_Hf": 0.5}}, "Si_O_Si_bridges": 44, "oxygens_on_one_Si": 8, "O_O_bonds": 0}, "structure_from_the_learned_potentials": {"cell_angstrom": [10.5, 10.5, 30.0], "elements": "O Si O Si O O O Si O O Si Si O O Si Si O Si O Si O O O O O O Si O O Si Si O Si O O O O O O O O O Si O Si Si Si Si O O O O O O O O Si Si O O O O Si Si O O Si O O O O Si O O Hf O Hf O O O O O O O Hf Hf O Hf O O O O O O O O O O O Hf O Hf O O O Hf Hf O Hf O Hf O O O O Hf O O O O O Hf Hf Hf O Hf O Hf O O O O O Hf Hf O Hf Hf Hf O Hf O Hf O Nb O Nb O Mg O O O O O O O O O O Mg O O Mg O Nb Mg O O O O Nb Mg Nb O O Mg Nb", "tags": "100110101110011100010110001110011100100000011001011110001000101100111110121121111111111222122111222222212111222122212121222111112221211222211122111111111111111111111111111111111", "positions_angstrom": [[5.795, 1.012, 11.794], [8.084, 5.656, 6.464], [2.458, 1.23, 7.66], [8.592, 0.411, 11.263], [4.146, 6.129, 9.776], [4.621, 7.228, 5.369], [2.35, 3.288, 9.688], [8.967, 0.831, 7.048], [4.223, 7.165, 12.088], [6.076, 8.293, 10.492], [2.597, 3.424, 11.278], [7.81, 8.662, 6.665], [7.625, 8.585, 8.298], [8.49, 6.568, 10.552], [3.217, 6.379, 11.082], [6.698, 9.3, 9.404], [8.011, 5.58, 8.092], [2.859, 3.557, 5.631], [8.404, 7.239, 6.137], [8.336, 6.232, 12.122], [5.014, 1.647, 7.106], [9.458, 7.04, 12.951], [8.879, 2.035, 11.288], [6.356, 9.006, 6.033], [0.539, 3.223, 7.828], [4.599, 8.04, 7.832], [5.547, 2.416, 11.056], [9.083, 4.178, 9.87], [6.839, 6.716, 12.518], [5.016, 5.669, 5.783], [3.93, 6.607, 8.258], [7.628, 10.439, 10.086], [1.252, 7.4, 9.094], [2.627, 5.01, 11.69], [9.648, 1.973, 6.099], [4.716, 5.544, 7.361], [1.555, 0.758, 10.104], [10.43, 6.488, 8.816], [6.643, 5.344, 5.699], [5.637, 10.237, 8.622], [2.336, 6.854, 8.016], [2.965, 3.714, 7.242], [6.07, 1.26, 8.254], [6.709, 3.536, 11.339], [5.715, 7.81, 12.007], [10.417, 3.417, 6.31], [4.815, 8.59, 6.303], [9.993, 0.353, 14.644], [9.85, 0.458, 8.342], [10.024, 10.204, 10.944], [7.954, 10.461, 12.661], [1.493, 2.671, 12.197], [1.901, 7.227, 10.597], [3.967, 4.629, 5.036], [7.546, 1.38, 7.606], [0.984, 8.976, 8.908], [6.352, 0.134, 13.056], [3.644, 0.997, 6.518], [3.87, 9.921, 6.088], [9.304, 4.615, 6.079], [4.113, 2.918, 11.544], [1.226, 3.705, 5.327], [9.067, 5.72, 9.293], [8.31, 3.545, 11.149], [8.76, 9.914, 6.26], [3.258, 1.998, 5.271], [0.409, 10.393, 9.458], [5.742, 9.098, 12.977], [5.736, 2.243, 9.469], [8.75, 4.606, 12.369], [9.064, 9.473, 14.818], [2.073, 2.758, 8.194], [6.465, 9.173, 16.236], [3.295, 9.194, 23.142], [0.128, 6.92, 17.624], [8.584, 7.831, 21.305], [1.542, 8.079, 23.428], [1.635, 7.866, 21.259], [5.128, 0.092, 20.728], [5.026, 2.562, 21.319], [10.285, 0.157, 18.985], [8.794, 3.03, 17.734], [8.492, 5.384, 20.751], [8.355, 0.945, 16.65], [3.363, 1.134, 20.786], [3.274, 6.471, 20.843], [4.912, 7.779, 21.254], [10.293, 0.166, 24.531], [8.542, 4.264, 24.957], [5.041, 4.263, 24.964], [10.327, 7.941, 19.461], [8.544, 1.458, 24.906], [1.545, 9.518, 24.954], [3.346, 5.066, 19.237], [6.466, 5.304, 18.999], [1.661, 2.61, 21.232], [10.292, 9.194, 23.141], [8.541, 9.516, 24.956], [5.042, 6.706, 24.907], [3.294, 5.414, 24.533], [10.29, 1.416, 22.946], [3.295, 0.163, 24.533], [1.54, 6.708, 24.9], [7.368, 0.371, 18.96], [1.539, 1.459, 24.903], [10.264, 1.249, 20.921], [10.234, 6.401, 20.86], [10.328, 2.691, 19.53], [6.793, 0.164, 24.533], [3.295, 3.944, 23.142], [8.541, 2.828, 23.431], [8.515, 2.542, 21.314], [6.789, 3.945, 23.143], [3.294, 1.417, 22.951], [5.043, 9.515, 24.96], [1.605, 3.832, 19.529], [6.787, 6.668, 22.951], [3.641, 8.498, 15.992], [6.79, 9.195, 23.141], [1.507, 0.071, 21.025], [10.292, 6.666, 22.946], [8.541, 8.079, 23.43], [6.791, 5.413, 24.535], [1.588, 9.182, 19.543], [4.305, 5.588, 16.283], [8.514, 9.18, 19.58], [6.685, 2.712, 19.359], [1.836, 9.575, 15.557], [1.545, 4.266, 24.956], [3.294, 6.667, 22.949], [5.046, 1.458, 24.909], [5.071, 5.295, 21.175], [8.544, 6.705, 24.9], [5.012, 3.916, 19.775], [6.77, 6.584, 20.794], [10.294, 3.942, 23.141], [5.043, 8.077, 23.432], [1.544, 2.828, 23.429], [10.294, 5.414, 24.53], [0.034, 5.364, 18.936], [6.848, 1.225, 20.821], [6.826, 8.188, 19.551], [5.042, 2.827, 23.433], [6.791, 1.419, 22.949], [0.298, 6.609, 14.243], [9.635, 1.788, 14.094], [10.128, 1.676, 17.659], [5.257, 1.163, 17.261], [3.218, 1.426, 17.57], [8.61, 0.008, 21.115], [0.259, 0.413, 16.142], [1.334, 2.475, 17.565], [5.166, 7.202, 17.919], [3.068, 0.502, 15.834], [1.777, 6.088, 16.942], [8.836, 8.381, 17.585], [0.761, 4.898, 14.09], [3.416, 2.569, 19.271], [5.997, 0.754, 14.438], [4.938, 10.345, 15.744], [1.343, 8.628, 17.388], [7.183, 6.52, 15.928], [1.136, 0.722, 11.997], [9.758, 6.776, 15.803], [6.02, 5.574, 17.052], [0.031, 3.288, 13.366], [3.063, 7.743, 19.158], [1.493, 5.275, 21.013], [6.31, 3.7, 16.902], [3.106, 10.431, 19.025], [7.975, 8.35, 15.947], [4.965, 8.941, 19.581], [3.405, 7.109, 17.175], [0.844, 10.336, 13.798], [1.654, 7.808, 14.358], [8.555, 3.798, 19.604], [6.964, 1.824, 17.503]]}, "structure_after_r2SCAN": {"cell_angstrom": [10.5, 10.5, 30.0], "elements": "O Si O Si O O O Si O O Si Si O O Si Si O Si O Si O O O O O O Si O O Si Si O Si O O O O O O O O O Si O Si Si Si Si O O O O O O O O Si Si O O O O Si Si O O Si O O O O Si O O Hf O Hf O O O O O O O Hf Hf O Hf O O O O O O O O O O O Hf O Hf O O O Hf Hf O Hf O Hf O O O O Hf O O O O O Hf Hf Hf O Hf O Hf O O O O O Hf Hf O Hf Hf Hf O Hf O Hf O Nb O Nb O Mg O O O O O O O O O O Mg O O Mg O Nb Mg O O O O Nb Mg Nb O O Mg Nb", "tags": "100110101110011100010110001110011100100000011001011110001000101100111110121121111111111222122111222222212111222122212121222111112221211222211122111111111111111111111111111111111", "positions_angstrom": [[5.821, 1.003, 11.778], [8.084, 5.656, 6.464], [2.458, 1.23, 7.66], [8.627, 0.424, 11.263], [4.176, 6.158, 9.776], [4.621, 7.228, 5.369], [2.374, 3.338, 9.671], [8.967, 0.831, 7.048], [4.244, 7.234, 12.086], [6.112, 8.304, 10.497], [2.654, 3.488, 11.25], [7.81, 8.662, 6.665], [7.625, 8.585, 8.298], [8.57, 6.61, 10.592], [3.258, 6.432, 11.079], [6.717, 9.318, 9.408], [8.011, 5.58, 8.092], [2.859, 3.557, 5.631], [8.404, 7.239, 6.137], [8.398, 6.294, 12.172], [5.014, 1.647, 7.106], [9.444, 7.14, 13.072], [8.919, 2.047, 11.301], [6.356, 9.006, 6.033], [0.539, 3.223, 7.828], [4.599, 8.04, 7.832], [5.595, 2.422, 11.061], [9.077, 4.205, 9.898], [6.866, 6.715, 12.512], [5.016, 5.669, 5.783], [3.93, 6.607, 8.258], [7.658, 10.452, 10.087], [1.252, 7.401, 9.093], [2.721, 5.054, 11.703], [9.648, 1.973, 6.099], [4.716, 5.544, 7.361], [1.553, 0.808, 10.084], [10.43, 6.488, 8.816], [6.643, 5.344, 5.699], [5.637, 10.237, 8.622], [2.336, 6.854, 8.016], [2.965, 3.714, 7.242], [6.07, 1.26, 8.254], [6.753, 3.53, 11.407], [5.76, 7.833, 12.016], [10.417, 3.417, 6.31], [4.815, 8.59, 6.303], [10.273, 0.73, 14.777], [9.85, 0.458, 8.342], [10.059, 10.216, 10.952], [8.01, 10.47, 12.668], [1.516, 2.813, 12.179], [1.911, 7.231, 10.595], [3.967, 4.629, 5.036], [7.546, 1.38, 7.606], [0.984, 8.976, 8.908], [6.407, 0.149, 13.044], [3.644, 0.997, 6.518], [3.87, 9.921, 6.088], [9.304, 4.615, 6.079], [4.143, 2.906, 11.516], [1.226, 3.705, 5.327], [9.063, 5.739, 9.307], [8.354, 3.565, 11.202], [8.76, 9.914, 6.26], [3.258, 1.998, 5.271], [0.42, 10.404, 9.457], [5.802, 9.119, 12.981], [5.795, 2.259, 9.473], [8.826, 4.661, 12.395], [9.347, 9.852, 14.955], [2.073, 2.758, 8.194], [6.832, 9.698, 16.577], [3.736, 9.725, 23.34], [0.516, 7.381, 17.8], [9.022, 8.359, 21.49], [1.983, 8.611, 23.626], [2.065, 8.405, 21.454], [5.57, 0.635, 20.92], [5.444, 3.097, 21.513], [10.723, 0.631, 19.155], [9.232, 3.496, 17.941], [8.905, 5.908, 20.937], [8.688, 1.478, 16.763], [3.795, 1.663, 20.977], [3.706, 7.008, 21.049], [5.334, 8.316, 21.435], [10.734, 0.698, 24.728], [8.982, 4.796, 25.154], [5.481, 4.795, 25.162], [10.758, 8.435, 19.64], [8.985, 1.99, 25.103], [1.986, 10.05, 25.152], [3.763, 5.59, 19.478], [6.844, 5.849, 19.18], [2.103, 3.149, 21.451], [10.733, 9.726, 23.339], [8.982, 10.048, 25.154], [5.483, 7.238, 25.105], [3.735, 5.945, 24.73], [10.73, 1.948, 23.144], [3.736, 0.695, 24.731], [1.98, 7.24, 25.097], [7.803, 0.893, 19.151], [1.979, 1.991, 25.101], [10.698, 1.757, 21.114], [10.644, 6.928, 21.061], [10.806, 3.169, 19.706], [7.234, 0.696, 24.731], [3.736, 4.476, 23.34], [8.982, 3.36, 23.628], [8.965, 3.069, 21.5], [7.23, 4.477, 23.341], [3.735, 1.949, 23.148], [5.484, 10.046, 25.158], [2.018, 4.384, 19.779], [7.228, 7.199, 23.149], [3.964, 8.872, 16.046], [7.231, 9.727, 23.338], [1.943, 0.602, 21.2], [10.733, 7.198, 23.144], [8.982, 8.611, 23.628], [7.232, 5.945, 24.732], [2.006, 9.693, 19.728], [4.654, 6.021, 16.519], [8.94, 9.681, 19.765], [7.108, 3.239, 19.562], [2.153, 9.972, 15.666], [1.986, 4.798, 25.154], [3.735, 7.199, 23.147], [5.487, 1.989, 25.107], [5.511, 5.82, 21.378], [8.985, 7.237, 25.098], [5.43, 4.441, 19.976], [7.189, 7.098, 20.982], [10.734, 4.474, 23.339], [5.483, 8.609, 23.63], [1.985, 3.36, 23.627], [10.734, 5.946, 24.728], [0.429, 5.852, 19.17], [7.289, 1.752, 21.018], [7.241, 8.707, 19.739], [5.482, 3.358, 23.631], [7.232, 1.951, 23.147], [0.38, 6.948, 14.354], [9.811, 2.101, 14.157], [10.54, 2.129, 17.803], [5.65, 1.685, 17.387], [3.608, 1.907, 17.743], [9.047, 0.527, 21.297], [0.563, 0.816, 16.264], [1.711, 2.886, 17.647], [5.533, 7.718, 18.058], [3.373, 0.877, 16.075], [2.178, 6.51, 17.22], [9.238, 8.856, 17.776], [0.889, 5.248, 14.19], [3.808, 3.082, 19.446], [6.088, 0.829, 14.4], [5.251, 10.748, 15.967], [1.744, 9.076, 17.533], [7.471, 7.036, 16.048], [1.157, 0.88, 11.995], [10.059, 7.123, 16.037], [6.375, 6.065, 17.227], [0.197, 3.614, 13.407], [3.465, 8.251, 19.344], [1.913, 5.807, 21.239], [6.731, 4.206, 17.104], [3.563, 10.914, 19.226], [8.285, 8.822, 16.184], [5.385, 9.488, 19.768], [3.761, 7.594, 17.36], [1.111, 10.713, 13.915], [1.734, 8.153, 14.492], [9.015, 4.291, 19.805], [7.357, 2.333, 17.702]]}, "run_times": ["melt and quench of 2 cells with the learned potential PET-MAD, 64 runs (177 atoms): 2,523 to 6,088 s each on 4 vCPUs (AMD EPYC, Intel Xeon).", "r²SCAN relaxation, 128 runs (177 atoms): 108 to 919 s each on 16 vCPUs (AMD EPYC, Intel Xeon).", "HSE06 single point, 4 runs (177 atoms): 481 to 632 s each on 16 vCPUs (AMD EPYC)."]}